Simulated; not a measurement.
{"capacitor": "A film of wurtzite Al₀.₇₅Sc₀.₂₅N (0001), 8 cation planes thick, at the polar bulk's lattice, between N-ended ZrN(111) electrodes", "model": "It's a periodic stack at 0 K, which starts as one domain with abrupt, coherent interfaces, though the search may move their outermost anions. One slab of the electrode joins the film's top to the next image's bottom, which shorts the capacitor. The cell's area is 35.9 Å², each plane has 4 of the film's cations, and the electrodes are strained onto it. The alloy is one ordered arrangement, with the same composition in every layer, and its rarer cations in zigzag chains of neighbours across the film, so its gap can differ from a random alloy's. Unless a change is named, the film starts stoichiometric, in whole bilayers. Polarisation is counted from the flat, layered form's, so it points to the metal-polar face.", "method": "Plane-wave PAW DFT in VASP 6.6.1 at 520 eV, with 4 irreducible k-points, Gaussian smearing of 0.15 eV and no spin. For each face the learned potential PET-MAD proposed structures, from a basin-hopping search of the registry and the outermost atoms' places, at one orientation of the electrode. Where it found several low ones, they were ranked by three DFT steps each, in a film of 6 cation planes whose middle was held as in the bulk. The whole stack's atoms and its third cell vector were then relaxed in r²SCAN+rVV10, with PET-MAD proposing the steps. Every other method is a single point on that structure. A barrier is the distance from the Fermi level to the film's band edge, extrapolated to its outermost cations along the straight line of the electrostatic potential at its middle's atoms, whose slope is the field. In a polar (001) fluorite that line is fitted with a tail from each face, which falls to 31% a plane, so its field is the one that the middle would have without the faces' distortions. r²SCAN+rVV10's edges are those of a crystal that repeats the film's middle, on a Γ-centred mesh and without spin–orbit coupling. Each other method's edges are those, moved by its difference from r²SCAN+rVV10 in the bulk. r²SCAN+rVV10, PBEsol, LDA and RPBE, whose gaps are too small, are each self-consistent in the whole stack, as is TASK, whose gap is wider. The values with HSE06's edges keep r²SCAN+rVV10's potential and Fermi level in the stack. The polarisation is the Berry phase of the crystal that repeats the middle, and the displacement field adds the electrons' response to the film's field, by PBEsol's optical permittivity. A layer's offset is null where it lacks a fifth or more of the bulk's anions. A contact is a pair within 1.2 times the sum of its covalent radii, and isn't a bond where anions lie between two metals.", "known_errors": "These ideal interfaces miss our marks against measured ones, which are rough, oxidised and full of defects. Our 52 barriers with HSE06's edges are a mean of 0.6 eV (28%) off, counting three that we couldn't calculate as wholly wrong, and their changes between electrodes 0.47 eV (94%), with 71% of signs right. In GaN the Fermi level always came out too near the valence band, by up to 1.2 eV. In our own tests, HSE06 in the whole stack differed from its edges alone by a mean of 0.15 eV, and by up to 0.7 (25%). An electrode twice as thick moved two stacks' barriers by up to 0.07 eV (3%), and Quantum ESPRESSO matched VASP's PBEsol barriers to a mean of 0.01 eV (under 1%). The barriers' changes on switching also miss our mark. Eight are a mean of 0.7 eV (130%) from measured ones, which is worse than guessing no change. SrRuO₃'s screening length on BaTiO₃ is 2.1 and 3.4 times two measured ones. An electrode twice as thick moved two stacks' changes by 0.05 eV (14 and 10%). Faces of nearly the same energy can have very different barriers, and the search can miss a lower one. Between HfO₂, Hf₀.₅Zr₀.₅O₂ and ZrO₂ on one electrode, beyond the usual shift between those films, 30% of the barriers differed by over 0.25 eV (14% of their mean), and the worst by 2.5 eV, which can reverse the change on switching. So such a difference may come from the face that was found, and not from the film or electrode.", "numerical_checks": "The relaxation took 4 DFT points, and left a largest force of 0.014 eV/Å. A single point with spin ended with no moment over 0.05 µB. A finer k-mesh moves PBEsol's barriers by up to 0.016 eV (0.4% of its gap), and the voltage across the film from -0.497 to -0.500 V (by 1%).", "doubts": ["Some of these results are doubtful; see the notes after them."], "the_film's_bulk": {"lattice": "stress-free", "atoms_in_its_cell": 16, "that_cell's_r²SCAN+rVV10_edges_A": [6.427, 6.459, 4.997], "angles_deg": [90.0, 90.0, 120.2], "gaps_eV": {"r²SCAN+rVV10": 4.12, "PBEsol": 3.58, "LDA": 3.53, "RPBE": 3.74, "TASK": 4.78, "HSE06": 5.05}, "the_polar_phase's_r²SCAN+rVV10_polarisation_across_the_film_uC_per_cm2": 117.3, "its_PBEsol_optical_permittivity": 5.38}, "the_electrodes": {"crystal": "rock-salt ZrN", "face": "N-ended ZrN(111)", "r²SCAN+rVV10_bulk_a_b_c_A": [4.577, 4.577, 4.577], "principal_strains_to_fit_the_film_percent": [-0.2, -0.9], "atomic_planes": 11, "atoms_in_its_first_plane": {"N": 4}}, "on_switching": {"about": "The downward state is the upward one inverted. Each polarity has its own lowest interfaces, so these include any change in their bonding or registry, which a real electrode may not follow. The effective screening length is ε₀ times the barrier's change over the displacement field's, and is negative where that bonding outweighs the imperfect screening.", "either_electrode": {"electron_barrier_with_the_polarisation_pointing_away_less_towards_it_eV": {"r²SCAN+rVV10": 0.57, "PBEsol": 0.5, "LDA": 0.5, "RPBE": 0.52, "TASK": 0.6, "the_methods_agree_in_sign": "yes", "PBEsol_on_a_finer_k-mesh": 0.5}, "r²SCAN+rVV10_effective_screening_length_A": 0.023}}, "polarised_upwards": {"outcome": "It stays polar, with 97% of the bulk's polarisation across its middle.", "between_the_outermost_cation_planes_A": 17.77, "barriers_at_the_bottom_and_top_eV": {"HSE06's edges on r²SCAN+rVV10's line-up": {"for_electrons": [3.28, 2.71], "for_holes": [1.56, 2.13]}, "r²SCAN+rVV10": {"for_electrons": [2.94, 2.37], "for_holes": [0.97, 1.54]}, "PBEsol": {"for_electrons": [2.64, 2.14], "for_holes": [0.74, 1.23]}, "LDA": {"for_electrons": [2.61, 2.11], "for_holes": [0.71, 1.22]}, "RPBE": {"for_electrons": [2.74, 2.21], "for_holes": [0.79, 1.32]}, "TASK": {"for_electrons": [3.3, 2.69], "for_holes": [1.28, 1.88]}, "PBEsol_on_a_finer_k-mesh": {"for_electrons": [2.65, 2.15], "for_holes": [0.72, 1.22]}}, "upward_field_in_the_film_MV_per_cm": {"r²SCAN+rVV10": -3.2, "PBEsol": -2.8, "LDA": -2.8, "RPBE": -3.0, "TASK": -3.4}, "r²SCAN+rVV10_in_the_middle": {"upward_polarisation_of_its_structure_at_no_field_uC_per_cm2": 113.3, "upward_displacement_field_uC_per_cm2": 111.8, "strain_across_the_film_percent": -0.3}, "r²SCAN+rVV10_cation_planes_from_the_bottom": {"height_A": [0.0, 2.86, 5.33, 7.81, 10.31, 12.8, 15.28, 17.77], "cations'_offset_above_their_layer's_anions_A": [0.4, 0.53, 0.52, 0.53, 0.53, 0.53, 0.52, 0.53], "that_offset_in_the_bulk_A": [0.55, 0.55, 0.55, 0.55, 0.55, 0.55, 0.55, 0.55], "states_at_the_Fermi_level_per_eV_and_cation": [0.00091, 4e-05, 1.3e-05, 3e-06, 5.7e-06, 7.3e-05, 0.00048, 0.0034], "cations'_mean_Bader_charge_e": [2.28, 2.26, 2.27, 2.27, 2.27, 2.26, 2.26, 2.27]}, "r²SCAN+rVV10_interfaces": {"bottom": {"outermost_cations_to_the_electrode's_first_plane_A": 3.21, "that_plane's_buckling_A": 0.12, "outermost_non-metals'_heights_beyond_those_cations_A": {"N": [0.35, 0.38, 0.4, 0.45]}, "contacts_from_the_film_to_the_electrode": [{"pair": "N–Zr", "per_nm2": 11.1, "shortest_and_mean_A": [2.16, 2.18]}, {"pair": "Sc–N", "per_nm2": 2.8, "shortest_and_mean_A": [2.26, 2.26]}, {"pair": "Al–Zr", "per_nm2": 16.7, "shortest_and_mean_A": [2.82, 3.12]}, {"pair": "Sc–Zr", "per_nm2": 25.1, "shortest_and_mean_A": [3.71, 3.88]}], "the_film_is_reconstructed_here": "Its outermost cations lie up to 1.3 Å from the bulk's sites.", "this_face_has_reacted": "The electrode took 3 of the film's N in each cell, against 4 of its cations in a plane.", "Bader_charge_of_the_electrode's_nearer_half_e_per_nm2": 3.15, "outermost_non-metals'_mean_Bader_charges_e": {"N": -2.13}, "search": "PET-MAD relaxed 192 structures, and DFT tried 2. In J/m² over the chosen one they had 0.00, 0.10 in r²SCAN+rVV10, roughly, and 0.00, 0.15 on PET-MAD."}, "top": {"outermost_cations_to_the_electrode's_first_plane_A": 1.98, "that_plane's_buckling_A": 0.09, "outermost_non-metals'_heights_beyond_those_cations_A": {"N": [-0.56, -0.56, -0.52, -0.49]}, "contacts_from_the_film_to_the_electrode": [{"pair": "Al–N", "per_nm2": 8.4, "shortest_and_mean_A": [1.93, 1.93]}, {"pair": "Sc–N", "per_nm2": 2.8, "shortest_and_mean_A": [2.12, 2.12]}, {"pair": "Al–Zr", "per_nm2": 25.1, "shortest_and_mean_A": [3.48, 3.5]}, {"pair": "Sc–Zr", "per_nm2": 8.4, "shortest_and_mean_A": [3.59, 3.6]}], "Bader_charge_of_the_electrode's_nearer_half_e_per_nm2": -4.86, "outermost_non-metals'_mean_Bader_charges_e": {"N": -2.25}, "search": "Of 192 structures relaxed on PET-MAD, no other was distinct and low enough to try in DFT."}}, "r²SCAN+rVV10_structure": {"formula": "Sc8N56Al24Zr20", "cell_A": [[6.427, 0.0, 0.0], [-3.246, 5.584, 0.0], [-1.576, -1.035, 35.826]], "only_these_atoms_are_printed": "those from 0.7 Å inside the outermost cations' planes to 3.7 Å outside", "atoms_x_y_z_A": "N -0.03 0.08 -3.28; N 1.53 2.88 -3.24; N -1.48 2.86 -3.16; N 0.02 5.49 -3.16; Zr 3.25 1.88 -2.54; Zr 0.03 3.74 -1.76; Sc 0.06 0.04 -1.02; N 1.51 4.60 -0.45; N -1.43 4.59 -0.40; N 0.05 2.06 -0.38; N 3.26 1.88 -0.35; Al 3.30 0.04 0.32; Al 1.68 2.83 0.34; Al -1.59 2.81 0.36; N 0.07 5.51 17.21; N 1.57 2.93 17.21; N 4.79 2.78 17.24; N 3.06 5.52 17.28; Sc 1.60 0.93 17.69; Al -0.03 3.72 17.78; Al 3.17 3.73 17.79; Al 4.80 0.91 17.80; N -0.04 3.72 19.71; N 3.18 3.71 19.72; N 4.79 0.93 19.72; N 1.59 0.93 19.81; Zr 1.57 4.65 20.74; Zr -1.65 4.64 20.77; Zr 3.19 1.86 20.78; Zr -0.03 1.85 20.78"}}, "notes_on_the_results": {"doubts": ["In this stack, the bottom electrode's planes 2 and 4, counted from the film, rearranged, with atoms up to 1.4 Å (rms) from its crystal's sites.", "In this stack, the bottom face reacted in the search and isn't abrupt, as the electrode took 3 of the film's N in each cell, against 4 of its cations in a plane."]}, "run_times": ["r²SCAN+rVV10 relaxation of the film's bulk crystal in VASP (16 atoms): 2,029 s on 32 vCPUs (AMD EPYC).", "r²SCAN+rVV10, PBEsol, LDA, RPBE, TASK band edges of the film's bulk crystal in VASP (16 atoms): 119 s on 32 vCPUs (AMD EPYC).", "HSE06 band edges of the film's bulk crystal in VASP (16 atoms): 1,373 s on 32 vCPUs (AMD EPYC).", "r²SCAN+rVV10 Berry phases and PBEsol optical permittivity of the film's bulk crystal in VASP (16 atoms): 1,141 s on 32 vCPUs (AMD EPYC).", "r²SCAN+rVV10 relaxation of an electrode's bulk crystal in VASP (8 atoms): 993 s on 16 vCPUs (AMD EPYC).", "search for an interface's structure with the learned potential PET-MAD, 2 runs (76 atoms): 374 to 411 s each on 32 vCPUs (AMD EPYC, Intel Xeon).", "first relaxation of a capacitor with the learned potential PET-MAD, 3 runs (92 to 108 atoms): 17 to 21 s each on 8 vCPUs (AMD EPYC).", "r²SCAN+rVV10 relaxation of a capacitor in VASP, with steps from PET-MAD, 3 runs (92 to 108 atoms): 1,313 to 2,152 s each on 32 vCPUs (AMD EPYC, Intel Xeon).", "r²SCAN+rVV10 single point of a capacitor in VASP, with Bader charges by critic2 (108 atoms): 831 s on 32 vCPUs (Intel Xeon).", "PBEsol, LDA, RPBE single points of a capacitor in VASP (108 atoms): 420 s on 32 vCPUs (AMD EPYC).", "PBEsol single point of a capacitor in VASP (108 atoms): 694 s on 32 vCPUs (AMD EPYC).", "r²SCAN+rVV10 single point of a capacitor with spin in VASP (108 atoms): 2,126 s on 32 vCPUs (AMD EPYC).", "TASK single point of a capacitor in VASP (108 atoms): 833 s on 32 vCPUs (AMD EPYC).", "r²SCAN+rVV10 band edges and Berry phase of a crystal that repeats the film's middle in VASP (16 atoms): 483 s on 32 vCPUs (AMD EPYC)."]}